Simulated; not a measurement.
{"molecule": "Hf(CF3)Cl3", "what": "How trichloro(trifluoromethyl)hafnium ionises, takes up an electron and breaks into ions, in the gas", "formula": "CCl3F3Hf", "ligands": {"CF3": "trifluoromethyl"}, "about": "Each species is calculated as one molecule in vacuum, in its lowest form found. Molecules are chosen to fill series, and some have never been made.", "series": ["The ions of M(CF3)Cl3, in the gas", "The ions of HfCl3X, in the gas", "The ions of Hf(CF3)X3, in the gas", "The ions of Hf(CF3)₄₋ₙClₙ, in the gas", "Ions by the loss of CF3 from M(CF3)Cl3, in the gas", "Ions by the loss of X from HfCl3X, in the gas", "Ions by the loss of CF3 from Hf(CF3)X3, in the gas", "Ions by the loss of Cl from M(CF3)Cl3, in the gas", "Ions by the loss of Cl from HfCl3X, in the gas", "Ions by the loss of X from Hf(CF3)X3, in the gas"], "method": {"program": "PySCF 2.15.1, with density fitting. Our own code converges most of its orbitals, by direct minimisation, moves the atoms, and does some of its sums in a faster order.", "structures": "Relaxed in ωB97X-D3(BJ) and def2-TZVP (def2-SVP on C and H past 12 atoms), with core potentials beyond Kr, and with diffuse s and p functions for an anion. Differences of its forces gave the harmonic vibrations. Hirshfeld's charges and spins rest on spherical, spin-restricted Hartree–Fock atoms in their ground configurations, with fractional fillings.", "search": "A neutral's shapes, conformers and spins were searched with the learned potential OrbMol-v2, and then with DFT. Each ion was relaxed in its likely spins, first in def2-SVP, from the neutral's structure, from forms that the potential proposed and, with up to 8 atoms, from stretched and bent ones. It's the lowest form that any start reached, even if its bonds changed. Other isomers weren't searched for, and may lie lower. For Hf(CF3)Cl3⁺, a low form with other bonds that the search had passed over was then tried in ωB97M-V. Whatever its spin, such a further form is given only if, with the shared terms, it's over 0.05 eV below the first in ωB97M-V, and below it in another functional too.", "energies": "Differences of single points on those structures, with all electrons and scalar relativity (X2C), in x2c-TZVPPall with diffuse s, p and d functions (on H, x2c-TZVPall with a diffuse s). Each electronic state is the lowest found in ωB97X-D3(BJ), and the other methods start from it. Open shells are unrestricted, and so is a singlet where that was found to lower it. The main method is ωB97M-V, whose VV10 term is added after convergence, and B2GP-PLYP is a double hybrid. Each species has the spin that is lowest in ωB97M-V, unless all three other functionals put another lower. PBE0, and r²SCAN more so, tend to spread a hole or an extra electron too widely, which makes such ions too stable. An anion counts only if it holds its electron, in ωB97M-V and at its own structure, since the energy of one that doesn't depends on the basis.", "shared_terms": "Every method's value includes the same spin–orbit shift, from two-component X2C with Boettger's screening, in a split-valence basis, with 30% exact and 70% non-collinear Slater exchange, whose spin part is scaled where a transition metal's spin would otherwise change. In tests that scaling itself lowered a state by up to 0.14 eV (2% of an ionisation energy), and which states had it isn't recorded. The shift can also miss much of a degenerate level's lowering, which matters most in small radicals of heavy metals. Adiabatic values and thresholds are for 0 K, with the same unscaled zero-point energies. Vertical ones have none. An affinity is positive where the anion lies below the neutral.", "neutrals_whose_search_was_refined_in_PBE0-D3(BJ)_in_dft": ["Hf(CF3)Cl3", "HfCl3", "CF3", "Hf(CF3)Cl2"]}, "checks_against_measurements": ["On 24 measured vertical ionisation energies of transition metals' compounds (d⁰ and d¹⁰ halides and oxides, metallocenes and two carbonyls), ωB97M-V is off by a mean of 0.22 eV (2.3%), which passes the limit of 5% that was set beforehand, as do its trends. It had no case like this one, so this counts as unchecked.", "On 23 measured adiabatic ionisation energies of transition metals' compounds (small oxides, carbonyls, Cp compounds and three monofluorides), ωB97M-V is off by a mean of 0.22 eV (2.9%), which passes the limit of 5% that was set beforehand, as do its trends. It had no case like this one, so this counts as unchecked.", "On 36 measured adiabatic electron affinities of transition metals' compounds (mostly oxides and carbonyls, with only two halides), ωB97M-V is off by a mean of 0.20 eV (9.8%), which passes the limit of 12% that was set beforehand, as do its trends. It had no case like this one, so this counts as unchecked.", "On 14 measured vertical detachment energies (two thirds of them of metal halides' closed-shell anions), ωB97M-V is off by a mean of 0.13 eV (2.7%), but that is too few to judge. It gave no value for 1 more. Its mean signed error is -2.0%, and its largest is 0.22 eV. Its differences between related molecules are 17% off, and 5 of the 5 that are clearly not zero have the right sign. The other methods' mean errors are PBE0-D3(BJ) 11.1% on 14, r²SCAN-D4 15.0% on 14, B2GP-PLYP-D3(BJ) 5.4% on 14, CCSD(T) 1.2% on 14.", "On 16 measured thresholds of dissociative ionisation (of halomethanes, three hydrides and three carbonyls), ωB97M-V is off by a mean of 0.25 eV (2.1%), which passes the limit of 3% that was set beforehand, as do its trends. It had no case like this one, so this counts as unchecked.", "Vertical affinities and the other thresholds have no check of their own."], "check_of_the_search": "120 of these molecules, of up to 25 atoms, were drawn at random and calculated again from other starts, with twice the search. Of 63 main-group ones, 59 kept their ionisation energies and adiabatic affinity within 0.05 eV (about 0.5% of an ionisation energy), and in 1 a value changed by over 0.2 eV or only one search found the ion. Of 57 with a transition metal, 54 kept their ionisation energies and adiabatic affinity within 0.05 eV (about 0.5% of an ionisation energy), and in none a value changed by over 0.2 eV or only one search found the ion.", "check_in_a_second_code": "Psi4 1.11 repeated ωB97M-V's single points for 56 small molecules drawn at random, from its own first guess and with no search for the electronic state. Of 99 adiabatic ionisation energies and affinities, 88 agree within 0.02 eV (about 0.2% of an ionisation energy, or 1% of an affinity), and 9 differ by over 0.1 eV. In 8 of those Psi4's total energies are the higher, as they would be if it stopped in a higher state. The median difference is 0.3 meV. ", "doubts": ["Some of these results are doubtful; see the notes after them."], "ionisation": {"vertical_ionisation_energy": {"eV": {"ωB97M-V": 11.37, "PBE0-D3(BJ)": 11.14, "r²SCAN-D4": 10.81, "B2GP-PLYP-D3(BJ)": 11.32}, "agreement": "They agree on its sign, and span 0.56 eV (5% of ωB97M-V's).", "of_which_eV": {"spin–orbit": 0.0}}, "adiabatic_ionisation_energy": {"the_ion_is": "rearranged", "eV": {"ωB97M-V": 9.82, "PBE0-D3(BJ)": 9.82, "r²SCAN-D4": 9.69, "B2GP-PLYP-D3(BJ)": 9.8}, "agreement": "They agree on its sign, and span 0.13 eV (1% of ωB97M-V's).", "of_which_eV": {"zero-point": -0.02, "spin–orbit": 0.0}}, "the_ion's_relaxation_from_the_neutral's_structure_in_ωB97M-V_eV": -1.53, "the_orbital_that_is_emptied_in_ωB97M-V": {"percent_on": {"F 2p": 40, "C 2p": 22, "Hf 5d": 15, "C 2s": 10, "beyond the free atoms' filled and partly filled shells": 5}, "rms_radius_Å": 1.6, "without_that_electron_it_is_a": "doublet"}, "notes": ["Hf(CF3)Cl3⁺ has 1 stretched or broken F–C bond (3.08 Å) and 1 new Hf–F contact at a bonding distance (1.86 Å).", "A spectrum is unlikely to show the adiabatic value, since that form is so unlike the neutral, and a barrier may lie between them.", "In the search's def2-SVP, the lowest form with the neutral's bonds is a doublet 0.3 eV higher, which may not be a minimum."]}, "attachment": {"vertical_electron_affinity": {"eV": {"ωB97M-V": 1.13, "PBE0-D3(BJ)": 1.09, "r²SCAN-D4": 1.01, "B2GP-PLYP-D3(BJ)": 0.98}, "agreement": "They agree on its sign, and span 0.15 eV (13% of ωB97M-V's).", "of_which_eV": {"spin–orbit": 0.08}}, "adiabatic_electron_affinity": {"eV": {"ωB97M-V": 1.6, "PBE0-D3(BJ)": 1.52, "r²SCAN-D4": 1.53, "B2GP-PLYP-D3(BJ)": 1.5}, "agreement": "They agree on its sign, and span 0.10 eV (6% of ωB97M-V's).", "of_which_eV": {"zero-point": 0.03, "spin–orbit": -0.02}}, "anion's_vertical_detachment_energy": {"eV": {"ωB97M-V": 2.51, "PBE0-D3(BJ)": 2.47, "r²SCAN-D4": 2.47, "B2GP-PLYP-D3(BJ)": 2.42}, "agreement": "They agree on its sign, and span 0.09 eV (4% of ωB97M-V's).", "of_which_eV": {"spin–orbit": 0.01}}, "the_ion's_relaxation_from_the_neutral's_structure_in_ωB97M-V_eV": -0.53, "the_extra_electron's_orbital_in_the_relaxed_anion_in_ωB97M-V": {"percent_on": {"Hf 5d": 66, "Hf 6s": 15, "Cl 3p": 7, "beyond the free atoms' filled and partly filled shells": 9}, "rms_radius_Å": 1.7, "without_that_electron_it_is_a": "singlet"}}, "breaking": {"a_threshold_is": "The least energy that an electron has to bring, for two parts at rest in their lowest forms. An ion can appear later than that, since no barrier or rate of breaking is calculated, and attachment happens only at the molecule's resonances, which aren't calculated either. A negative threshold means that the step gives out energy. To break a bond into neutrals or an ion pair, an electron usually has to excite the molecule first, which can take several eV more than the energy given. Only the breaks that are listed were calculated, and another, such as one within a ligand or the loss of H2 or HX, may need less.", "breaks": [{"parts": [{"species": "HfCl3", "name": "hafnium trichloride", "spins": {"HfCl3": "doublet", "HfCl3⁺": "singlet", "HfCl3⁻": "singlet"}, "in_ωB97M-V_eV": {"adiabatic ionisation energy": 7.78, "adiabatic electron affinity": 1.34}}, {"species": "CF3", "name": "trifluoromethyl radical", "spins": {"CF3": "doublet", "CF3⁺": "singlet", "CF3⁻": "singlet"}, "in_ωB97M-V_eV": {"adiabatic ionisation energy": 8.91, "adiabatic electron affinity": 1.84}}], "thresholds": [{"bond dissociation energy at 0 K": "Hf(CF3)Cl3 → HfCl3 + CF3", "eV": {"ωB97M-V": 3.23, "PBE0-D3(BJ)": 3.01, "r²SCAN-D4": 2.98, "B2GP-PLYP-D3(BJ)": 3.14}, "agreement": "They agree on its sign, and span 0.25 eV (8% of ωB97M-V's).", "of_which_eV": {"zero-point": -0.03, "spin–orbit": 0.04}}, {"dissociative ionisation": "e⁻ + Hf(CF3)Cl3 → HfCl3⁺ + CF3 + 2 e⁻", "eV": {"ωB97M-V": 11.01, "PBE0-D3(BJ)": 10.76, "r²SCAN-D4": 10.76, "B2GP-PLYP-D3(BJ)": 10.89}, "agreement": "They agree on its sign, and span 0.25 eV (2% of ωB97M-V's).", "of_which_eV": {"zero-point": -0.01, "spin–orbit": 0.02}, "dissociation_energy_of_Hf(CF3)Cl3⁺_into_these_in_ωB97M-V_eV": 1.19}, {"dissociative ionisation": "e⁻ + Hf(CF3)Cl3 → HfCl3 + CF3⁺ + 2 e⁻", "eV": {"ωB97M-V": 12.14, "PBE0-D3(BJ)": 12.09, "r²SCAN-D4": 12.1, "B2GP-PLYP-D3(BJ)": 12.21}, "agreement": "They agree on its sign, and span 0.12 eV (1% of ωB97M-V's).", "of_which_eV": {"zero-point": 0.04, "spin–orbit": 0.04}, "dissociation_energy_of_Hf(CF3)Cl3⁺_into_these_in_ωB97M-V_eV": 2.32}, {"dissociative attachment": "e⁻ + Hf(CF3)Cl3 → HfCl3⁻ + CF3", "eV": {"ωB97M-V": 1.89, "PBE0-D3(BJ)": 1.81, "r²SCAN-D4": 1.88, "B2GP-PLYP-D3(BJ)": 1.81}, "agreement": "They agree on its sign, and span 0.08 eV (4% of ωB97M-V's).", "of_which_eV": {"zero-point": -0.04, "spin–orbit": 0.03}, "dissociation_energy_of_Hf(CF3)Cl3⁻_into_these_in_ωB97M-V_eV": 3.49}, {"dissociative attachment": "e⁻ + Hf(CF3)Cl3 → HfCl3 + CF3⁻", "eV": {"ωB97M-V": 1.39, "PBE0-D3(BJ)": 1.51, "r²SCAN-D4": 1.48, "B2GP-PLYP-D3(BJ)": 1.48}, "agreement": "They agree on its sign, and span 0.12 eV (9% of ωB97M-V's).", "of_which_eV": {"zero-point": -0.11, "spin–orbit": 0.04}, "dissociation_energy_of_Hf(CF3)Cl3⁻_into_these_in_ωB97M-V_eV": 2.99}, {"ion pair": "e⁻ + Hf(CF3)Cl3 → HfCl3⁺ + CF3⁻ + e⁻", "eV": {"ωB97M-V": 9.17, "PBE0-D3(BJ)": 9.26, "r²SCAN-D4": 9.26, "B2GP-PLYP-D3(BJ)": 9.24}, "agreement": "They agree on its sign, and span 0.09 eV (1% of ωB97M-V's).", "of_which_eV": {"zero-point": -0.09, "spin–orbit": 0.02}}]}, {"parts": [{"species": "Hf(CF3)Cl2", "name": "dichloro(trifluoromethyl)hafnium", "spins": {"Hf(CF3)Cl2": "doublet", "Hf(CF3)Cl2⁺": "singlet", "Hf(CF3)Cl2⁻": "singlet"}, "in_ωB97M-V_eV": {"adiabatic ionisation energy, to Hf(CF3)Cl2⁺ (rearranged)": 5.6, "adiabatic electron affinity": 1.64}, "notes": ["Hf(CF3)Cl2⁺ has 1 stretched or broken C–F bond (3.39 Å) and 1 new Hf–F contact at a bonding distance (1.87 Å).", "In the search's def2-SVP, the lowest form with the neutral's bonds is a triplet 4.0 eV higher, which may not be a minimum."]}, {"species": "Cl", "name": "chlorine atom", "spins": {"Cl": "doublet", "Cl⁺": "triplet", "Cl⁻": "singlet"}, "in_ωB97M-V_eV": {"adiabatic ionisation energy": 12.99, "adiabatic electron affinity": 3.59}}], "thresholds": [{"bond dissociation energy at 0 K": "Hf(CF3)Cl3 → Hf(CF3)Cl2 + Cl", "eV": {"ωB97M-V": 5.41, "PBE0-D3(BJ)": 5.36, "r²SCAN-D4": 5.43, "B2GP-PLYP-D3(BJ)": 5.44}, "agreement": "They agree on its sign, and span 0.08 eV (1% of ωB97M-V's).", "of_which_eV": {"zero-point": -0.05, "spin–orbit": -0.02}}, {"dissociative ionisation": "e⁻ + Hf(CF3)Cl3 → Hf(CF3)Cl2⁺ (rearranged) + Cl + 2 e⁻", "eV": {"ωB97M-V": 11.01, "PBE0-D3(BJ)": 11.12, "r²SCAN-D4": 11.11, "B2GP-PLYP-D3(BJ)": 11.0}, "agreement": "They agree on its sign, and span 0.12 eV (1% of ωB97M-V's).", "of_which_eV": {"zero-point": -0.05, "spin–orbit": -0.05}, "dissociation_energy_of_Hf(CF3)Cl3⁺_into_these_in_ωB97M-V_eV": 1.19}, {"dissociative ionisation": "e⁻ + Hf(CF3)Cl3 → Hf(CF3)Cl2 + Cl⁺ + 2 e⁻", "eV": {"ωB97M-V": 18.39, "PBE0-D3(BJ)": 18.33, "r²SCAN-D4": 18.46, "B2GP-PLYP-D3(BJ)": 18.33}, "agreement": "They agree on its sign, and span 0.13 eV (1% of ωB97M-V's).", "of_which_eV": {"zero-point": -0.05, "spin–orbit": 0.0}, "dissociation_energy_of_Hf(CF3)Cl3⁺_into_these_in_ωB97M-V_eV": 8.57}, {"dissociative attachment": "e⁻ + Hf(CF3)Cl3 → Hf(CF3)Cl2⁻ + Cl", "eV": {"ωB97M-V": 3.77, "PBE0-D3(BJ)": 3.84, "r²SCAN-D4": 3.88, "B2GP-PLYP-D3(BJ)": 3.9}, "agreement": "They agree on its sign, and span 0.13 eV (3% of ωB97M-V's).", "of_which_eV": {"zero-point": -0.07, "spin–orbit": -0.03}, "dissociation_energy_of_Hf(CF3)Cl3⁻_into_these_in_ωB97M-V_eV": 5.37}, {"dissociative attachment": "e⁻ + Hf(CF3)Cl3 → Hf(CF3)Cl2 + Cl⁻", "eV": {"ωB97M-V": 1.82, "PBE0-D3(BJ)": 1.84, "r²SCAN-D4": 1.86, "B2GP-PLYP-D3(BJ)": 1.93}, "agreement": "They agree on its sign, and span 0.11 eV (6% of ωB97M-V's).", "of_which_eV": {"zero-point": -0.05, "spin–orbit": 0.02}, "dissociation_energy_of_Hf(CF3)Cl3⁻_into_these_in_ωB97M-V_eV": 3.42}, {"ion pair": "e⁻ + Hf(CF3)Cl3 → Hf(CF3)Cl2⁺ (rearranged) + Cl⁻ + e⁻", "eV": {"ωB97M-V": 7.42, "PBE0-D3(BJ)": 7.6, "r²SCAN-D4": 7.54, "B2GP-PLYP-D3(BJ)": 7.49}, "agreement": "They agree on its sign, and span 0.18 eV (2% of ωB97M-V's).", "of_which_eV": {"zero-point": -0.05, "spin–orbit": -0.01}}]}], "notes": ["In ωB97M-V the lowest dissociative ionisation here is e⁻ + Hf(CF3)Cl3 → Hf(CF3)Cl2⁺ (rearranged) + Cl + 2 e⁻, at 11.01 eV. Another is lower in PBE0-D3(BJ), r²SCAN-D4 and B2GP-PLYP-D3(BJ).", "Of the thresholds given, the lowest whose ion keeps its own bonds is e⁻ + Hf(CF3)Cl3 → HfCl3⁺ + CF3 + 2 e⁻, at 11.01 eV.", "In ωB97M-V the lowest dissociative attachment here is e⁻ + Hf(CF3)Cl3 → HfCl3 + CF3⁻, at 1.39 eV. It's the lowest in the other methods too."]}, "structures": [{"species": "Hf(CF3)Cl3", "spin": "singlet", "in_ωB97X-D3(BJ)": {"parts": [{"part": "Hf", "count": 1, "Hirshfeld_charge_e": 0.69}, {"part": "CF3", "count": 1, "distances_Å": {"Hf–C": 2.278}, "Hirshfeld_charge_e": -0.24}, {"part": "Cl", "count": 3, "distances_Å": {"Hf–Cl": 2.309}, "Hirshfeld_charge_e": -0.15}], "angles_degrees": {"C–Hf–Cl": [105, 106], "Cl–Hf–Cl": [113]}, "zero_point_energy_eV": 0.447, "harmonic_wavenumbers_cm⁻¹": "33 55 58 86 99 99 122 125 236 398 413 413 498 500 713 1081 1082 1209", "atoms_Å": "Hf 0.000 0.000 0.000; F -0.575 -1.526 -2.594; C -0.386 -1.841 -1.285; F 0.655 -2.715 -1.245; F -1.487 -2.532 -0.891; Cl -1.855 1.351 -0.255; Cl 0.251 -0.780 2.159; Cl 1.927 0.949 -0.848"}}, {"species": "Hf(CF3)Cl3⁺", "spin": "doublet", "⟨S²⟩_in_ωB97M-V": 0.76, "starts_relaxed": {"by the learned potential": 20, "by DFT": 9}, "in_ωB97X-D3(BJ)": {"parts": [{"part": "Hf", "count": 1, "Hirshfeld_charge_e": 0.77, "Hirshfeld_spin": 0.01}, {"part": "CF3", "count": 1, "distances_Å": {"Hf–C": 2.446}, "Hirshfeld_charge_e": 0.15, "Hirshfeld_spin": 0.0}, {"part": "Cl", "count": 1, "distances_Å": {"Hf–Cl": 2.288}, "Hirshfeld_charge_e": -0.08, "Hirshfeld_spin": 0.0}, {"part": "Cl", "count": 1, "distances_Å": {"Hf–Cl": 2.447}, "Hirshfeld_charge_e": 0.06, "Hirshfeld_spin": 0.48}, {"part": "Cl", "count": 1, "distances_Å": {"Hf–Cl": 2.442}, "Hirshfeld_charge_e": 0.09, "Hirshfeld_spin": 0.51}], "angles_degrees": {"C–Hf–Cl": [83, 86, 147], "Cl–Hf–Cl": [64, 109, 124]}, "zero_point_energy_eV": 0.429, "harmonic_wavenumbers_cm⁻¹": "32 40 64 78 85 112 136 190 212 224 270 366 431 456 702 705 1395 1416", "atoms_Å": "Hf 0.000 0.000 0.000; F 1.247 -0.005 -1.386; C -1.377 -1.606 -1.227; F -2.238 -2.390 -0.733; F -1.371 -1.692 -2.487; Cl -1.736 1.461 -0.299; Cl 0.014 -1.755 1.706; Cl 1.168 0.546 2.074"}}, {"species": "Hf(CF3)Cl3⁻", "spin": "doublet", "⟨S²⟩_in_ωB97M-V": 0.75, "starts_relaxed": {"by the learned potential": 20, "by DFT": 9}, "in_ωB97X-D3(BJ)": {"parts": [{"part": "Hf", "count": 1, "Hirshfeld_charge_e": 0.38, "Hirshfeld_spin": 0.84}, {"part": "CF3", "count": 1, "distances_Å": {"Hf–C": 2.341}, "Hirshfeld_charge_e": -0.45, "Hirshfeld_spin": 0.06}, {"part": "Cl", "count": 3, "distances_Å": {"Hf–Cl": 2.406}, "Hirshfeld_charge_e": -0.32, "Hirshfeld_spin": 0.04}], "angles_degrees": {"C–Hf–Cl": [92, 134], "Cl–Hf–Cl": [104, 138]}, "zero_point_energy_eV": 0.417, "harmonic_wavenumbers_cm⁻¹": "34 48 68 70 85 98 152 161 214 328 330 332 493 497 689 977 995 1160", "atoms_Å": "Hf 0.000 0.000 0.000; F 0.137 -1.985 -2.474; C 0.171 -2.060 -1.099; F 1.344 -2.744 -0.831; F -0.819 -2.967 -0.789; Cl -1.680 1.720 0.073; Cl -0.189 -1.081 2.137; Cl 1.733 0.948 -1.367"}}], "notes_on_the_results": {"doubts": ["In ωB97M-V, Hf(CF3)Cl2⁻ is a mixture of spins (⟨S²⟩ is 0.27, against 0.00 for a pure singlet), and no energy is corrected for that.", "ωB97M-V probably spreads the hole over the fluorines too widely. For 112 smaller fluorides where r²SCAN is similarly low, its vertical ionisation energy was a median 0.31 eV (2%) below CCSD(T)'s, and mostly 0.1 to 0.5 eV."]}, "run_times": ["ωB97X-D3(BJ) relaxations of a neutral species, with its vibrations, and its single points in four functionals and with spin–orbit coupling, and its ions at that structure, its Hartree–Fock orbitals and its dipole in small fields, in PySCF, 2 runs (7 to 8 atoms): 1,017 to 1,054 s each on 8 vCPUs (AMD EPYC).", "search over the ions' shapes, conformers and spins, with the learned potential OrbMol-v2, 4 runs (4 to 8 atoms): 16 to 49 s each on 4 vCPUs (AMD EPYC).", "ωB97X-D3(BJ) relaxations of a cation, with its vibrations, and its single points in four functionals and with spin–orbit coupling, in PySCF, 2 runs (7 to 8 atoms): 1,055 to 2,461 s each on 8 vCPUs (AMD EPYC).", "ωB97X-D3(BJ) relaxations of an anion, with its vibrations, and its single points in four functionals and with spin–orbit coupling, in PySCF, 2 runs (7 to 8 atoms): 1,813 to 2,122 s each on 8 vCPUs (AMD EPYC).", "ωB97X-D3(BJ) relaxations of a cation, with a single point in ωB97M-V, in PySCF (8 atoms): 191 s on 8 vCPUs (Intel Xeon).", "ωB97X-D3(BJ) relaxations of a neutral species, with its vibrations, and its single points in four functionals and with spin–orbit coupling, and its ions at that structure, its Hartree–Fock orbitals and its dipole in small fields, in PySCF, 3 runs (1 to 4 atoms): 20 to 545 s each on 4 vCPUs (AMD EPYC).", "ωB97X-D3(BJ) relaxations of a cation, with its vibrations, and its single points in four functionals and with spin–orbit coupling, in PySCF, 3 runs (1 to 4 atoms): 14 to 374 s each on 4 vCPUs (AMD EPYC).", "ωB97X-D3(BJ) relaxations of an anion, with its vibrations, and its single points in four functionals and with spin–orbit coupling, in PySCF, 3 runs (1 to 4 atoms): 13 to 726 s each on 4 vCPUs (AMD EPYC)."]}